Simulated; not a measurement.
{"formula": "Cs2Hg3S4", "space_group": "Ibam", "property": "the gap and the moments in a hybrid functional", "method": {"name": "a hybrid functional, starting from the crystal as relaxed in r²SCAN+rVV10", "program": "dft", "settings": {"hybrid": "r2SCANh"}, "run_in": "r²SCANh", "as_run": ["The DFT code calculated the crystal as relaxed in r²SCAN+rVV10, with no atom moved, in r²SCANh, which has 10% exact exchange at every range, with the rest of exchange and correlation from r²SCAN."], "in_general": "Bands and any moments are made self-consistent in the hybrid from the ground state's magnetic order, with atoms held and without spin–orbit coupling. The less a crystal screens, the more exact exchange it needs. In our tests against 125 nonmagnetic solids' measured gaps, HSE06 was mostly nearer where PBE0 gave under 5 eV, which averaged 0.5 too wide. PBE0 was nearer above. Beyond 6.5 eV both fell short. The DFT code gives the levels and the moments, and our own scripts find the band edges among them."}, "notes": ["The DFT code calculated the crystal as relaxed in r²SCAN+rVV10, with no atom moved, in r²SCANh, which has 10% exact exchange at every range, with the rest of exchange and correlation from r²SCAN."], "values": {"band_gap_by_r²SCANh_in_eV": 2.91}, "structure": {"cell": {"a": 6.252, "b": 11.627, "c": 14.379}, "sites": [["Cs", "8j", 0.2407, 0.3799, 0], ["Hg", "4a", 0, 0, 0.25], ["Hg", "8g", 0, 0.3431, 0.25], ["S", "16k", 0.2215, 0.1326, 0.1414]], "relaxed_in": "r²SCAN+rVV10", "starting_structure": "a measured one from the Crystallography Open Database"}, "notes_on_the_results": {"notes": ["Band gap (r²SCANh): 2.91 eV, direct, at Γ. The valence bands are as high at a point near k = (0.2, 0, 0), to within 0.01 eV. r²SCAN+rVV10's own gap is 2.26 eV, and direct. Here k is in the reciprocal axes of the conventional cell."]}, "run_times": {"this_calculation": ["r²SCANh single point with band energies (18 atoms, 24 k-points, bands at 3 k-points): 33 s on 32 vCPUs (AMD EPYC)."]}}